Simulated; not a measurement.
{"formula": "CaNb6Sn6", "space_group": "P6/mmm", "property": "Bader charges", "method": {"name": "r²SCAN, with Bader's analysis of the density", "program": "our DFT code", "known_error": "In our tests on over 100 crystals, our DFT code's and VASP's mean charges of an element differed by 0.01 e in the median, and by about 0.3 e at most, in perchlorates, where our DFT code's match a calculation with all the electrons."}, "notes": ["Sites are numbered by element in the order of the structure's list, and are given only where an element's atoms differ by 0.05 e or more.", "A Bader charge is not an oxidation state: in a salt it's usually smaller, and in an alloy it also counts how the atoms share the space.", "Our own script averages the atoms' charges, and gives any maximum of the density on a bond between two like atoms of a non-metal or metalloid to those atoms.", "Electrons between the atoms, as in an electride, count as an atom's unless the density has a maximum there.", "The values leave out spin–orbit coupling."], "values": {"mean_charges_e": {"Ca": 1.32, "Nb": 0.5, "Sn": -0.72}, "charges_of_unlike_sites_e": {"Sn1": -0.91, "Sn2": -0.51, "Sn3": -0.74}, "mean_basin_volumes_Å3": {"Ca": 13.7, "Nb": 17.7, "Sn": 27.0}}, "structure": {"cell": {"a": 5.789, "c": 9.721}, "sites": [["Ca", "1a", 0, 0, 0], ["Nb", "6i", 0.5, 0, 0.2509], ["Sn", "2c", "1/3", "2/3", 0], ["Sn", "2d", "1/3", "2/3", 0.5], ["Sn", "2e", 0, 0, 0.308]], "relaxed_in": "r²SCAN", "starting_structure": "a calculated one, made by putting other elements into a structure from the Materials Project or the Crystallography Open Database and relaxing it with the learned potential PET-OMat"}, "ground_state": {"method": "r²SCAN", "program": "our DFT code", "energy_above_hull_meV_per_atom": 0, "magnetic_order": "none"}, "run_times": {"this_property": ["Our DFT code, r²SCAN single point with Bader charges (13 atoms, 405 k-points): 31 s on 4 vCPUs (AMD EPYC)."]}}